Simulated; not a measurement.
{"formula": "NaSbI4", "space_group": "C2/m", "property": "refractive index and optical absorption", "method": {"name": "r²SCAN with spin–orbit coupling, by independent particles, with the shift that would give HSE06's gap without the coupling, and without excitons, local fields or phonons", "program": "dft", "known_error": "In our tests it missed 15 measured gaps of compounds of Tl, Pb or Bi by 0.4 eV on average, mostly too low, and eight refractive indices were 4% too high."}, "notes": ["Each transition is smeared by 0.1 eV, which limits how well an onset is placed.", "Local fields would lower the index and the absorption most for light polarised perpendicular to its layers. In our tests on four layered semiconductors, that index less the one within the layers was 0.2 to 0.6 too high, so a large birefringence may be half the real one, and a small one many times too small or of the wrong sign.", "The onsets share the error of HSE06's gap. In our tests on 31 oxides and halides of Zn, Cd, Ga, In, Ge, Sn or Sb, HSE06's gap was nearly always narrower than the measured one, by 0.55 eV on average.", "The remaining notes are on the crystal's structure and ground state.", "The gap of a halide in r²SCAN+rVV10 is typically 25 to 35% too narrow, by our tests.", "With spin–orbit coupling a gap in r²SCAN+rVV10 is usually too narrow, so it needn't be nearer the real one than the gap without."], "caution": "Some of these results are doubtful; see the notes after them.", "structure": {"cell": {"a": 15.806, "b": 4.348, "c": 7.729, "beta": 119.14}, "sites": [["Na", "2a", 0, 0, 0], ["Sb", "2d", 0, 0.5, 0.5], ["I", "4i", 0.1317, 0, 0.7854], ["I", "4i", 0.3751, 0, 0.6929]], "relaxed_in": "r²SCAN+rVV10", "starting_structure": "a calculated one from the Alexandria database"}, "values": {"refractive_index_at_long_wavelengths": 2.56, "electronic_permittivity": 6.56, "refractive_index_at_589_nm": 3.07, "refractive_index_at_589_nm_by_polarisation": {"at 53° from c": 2.91, "at 24° from a": 3.01, "along b": 3.29}, "birefringence_at_long_wavelengths": 0.118, "birefringence_at_589_nm": 0.374, "abbe_number": null, "onset_of_direct_absorption_at_1_per_μm_eV": 1.9, "onset_above_band_gap_eV": 0.17, "onset_of_direct_absorption_at_10_per_μm_eV": 2.31, "direct_absorption_at_589_nm_per_μm": 3.6, "efficiency_of_an_ideal_solar_cell_0.5_μm_thick_by_direct_absorption_percent": 22.5}, "ground_state": {"method": "r²SCAN+rVV10", "program": "dft", "energy_above_hull_meV_per_atom": 24, "magnetic_order": "none"}, "notes_on_the_results": {"notes": ["Every transition is moved up by 0.35 eV, which without the coupling would make the least direct gap 2.17 eV, as in HSE06. The coupling narrows r²SCAN's least direct gap by 0.34 eV, to 1.48 eV, which the shift makes 1.83 eV. It narrows r²SCAN's band gap by 0.29 eV, and the same change turns the 2.02 eV in HSE06 into 1.73 eV.", "The absorption at 589 nm is rough: near that height above the edge, a sum on this k-mesh without the coupling is up to 30% off the converged absorption. The absorption that is given below without the coupling is the converged one.", "Some polarisation reaches 1 per μm at 1.88 eV, and at 2.00 eV all of them do, a spread of 0.12 eV. The first polarisation lies along b and the last at 23° from a, 90° apart.", "Up to 9 eV, the mean ε₂, smoothed by 0.1 eV, has a peak of 13 at 3.8 eV.", "Light of 589 nm lies above the direct gap, so the index there is the real part of a complex one, which we haven't tested and which can change fast with the wavelength. The mean index rises by 0.0987 from 656 to 486 nm, for an Abbe number of 21.0, which doesn't count, since the crystal absorbs at or near those wavelengths.", "Sunlight (AM1.5G) offers 21.6 mA/cm² above the band gap of 1.73 eV, of which a film 500 nm thick on a mirror, with no reflection at its front, absorbs 17.2 by direct transitions. With only the radiative loss of a perfect absorber with that gap, a film's efficiency would be 22.5%.", "Without the coupling, by the same functional and shift, absorption would reach 1 per μm at 2.20 eV, which is 0.18 eV above its band gap of 2.02 eV; the spread between polarisations would be 0.23 eV; the index at 589 nm would be 2.95; a film's efficiency would be 16.5%."]}, "run_times": {"this_property": ["r²SCAN single point, 2 runs (6 atoms): 6 s (48 k-points) and 12 s (200 k-points) on 4 vCPUs (Intel Xeon 6975P-C).", "r²SCAN single point with band energies, 3 runs (6 atoms, 48 k-points): from 6 s (bands at 15 k-points) to 13 s (bands at 93 k-points) on 4 vCPUs, summing to 28 s.", "r²SCAN single point with band energies (6 atoms, 48 k-points, bands at 60 k-points): 8 s on 16 vCPUs (Intel Xeon).", "HSE06 single point with band energies (6 atoms, 48 k-points, bands at 8 k-points): 24 s on 16 vCPUs (Intel Xeon).", "r²SCAN+SOC single point with band energies (6 atoms, 48 k-points, with a search for the band edges over many further k-points): 9 s on 16 vCPUs (AMD EPYC).", "r²SCAN+SOC single point with independent-particle optics (6 atoms, 72 k-points, 1,944-point k-mesh for the optics, 172 bands): 5.1 min on 16 vCPUs (AMD EPYC).", "r²SCAN single point with independent-particle optics (6 atoms, 72 k-points, 1,944-point k-mesh for the optics, 86 bands): 41 s on 16 vCPUs (AMD EPYC).", "r²SCAN single point with independent-particle optics (6 atoms, 64 k-points, 32-point k-mesh for the optics, 86 bands, k·p interpolation between the k-points): 51 s on 4 vCPUs (AMD EPYC).", "Together these used 1.8 vCPU-hours."]}}